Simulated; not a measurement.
{"fragment": "Mo((CH3)3CN)(N(CH3)2)2", "formula": "MoC8H21N3", "face": "tetragonal MoSi₂(112)", "about": "Part of a network of reactions for the thermal atomic layer deposition of MoSi2 on itself. The slab was cut from the crystal at rev-vdW-DF2's lattice (a = 3.215, c = 7.867 Å), and is 8.3 Å thick, with its lowest 57% of atoms held and Si outermost. In rev-vdW-DF2 it had the lowest surface energy of 19 endings of 9 low-index faces that aren't polar, each in its smallest cell, at chemical potentials midway between those of the film's equilibria with its two neighbouring solids. In rev-vdW-DF2's tests of this slab with Cl, CO and an adatom, a finer k-mesh than the energies' moved an energy of adsorption by up to 0.02 eV (1.8%), a wider cell (where the site was the same) by 0.03 eV (2.3%), and more held layers by 0.09 eV (7.4%), where the percentages are of those energies' mean size. Its outer atoms shift off their symmetric places, in patterns that lie within 0.02 eV a cell of one another. The film is taken to be this form of the crystal, though it may grow in another, or be amorphous.", "method": "Plane-wave PAW DFT. rev-vdW-DF2 made the structures and vibrations, from starts that learned potentials proposed, and r²SCAN+rVV10, optB88-vdW and RPBE are single points on those structures. optB88-vdW is close kin to rev-vdW-DF2, so their agreement shows little, and RPBE has no dispersion, so it binds large fragments too weakly. A star marks what is adsorbed. Each fragment is alone in its cell on a clean face, where a film that grows is crowded and rough. Energies are electronic, with no zero-point energy unless they say so. The slab is Mo32Si80, with its lowest 64 atoms held, in a cell of 1.65 nm² by 27.5 Å, with a dipole correction. Its k-mesh is 2×2 shifted for structures and 2×2 shifted for energies, which are extrapolated from a Gaussian smearing of 0.2 eV. Each energy had a search for lower electronic states. rev-vdW-DF2's also tested for a magnet, and the other methods have spin only where it found one. Free molecules and solids were relaxed in rev-vdW-DF2 too, in cells and meshes of their own, and each method has one cutoff for them and the slab. Atoms count as bonded within 1.22 times the sum of their covalent radii plus 0.1 Å, and hollows of different stacking aren't told apart. Wavenumbers are with the slab held still, so by the reduced mass the stretch of a bond to one of its atoms is too low, by up to about half where that atom is much the lighter.", "search": "The learned potential PET-MAD relaxed 112 starts, which were made by docking it at random sites. It then tried 96 changes to the lowest. Another learned potential relaxed 144 more starts. DFT relaxed 3 of the proposed structures.", "known_errors": ["Against 9 binding energies of H, O and small molecules on Ru, Rh and Ir, derived from measurements, the mean absolute error was 0.33 eV (29% of the mean size) in rev-vdW-DF2, 0.49 (43%) in r²SCAN+rVV10, 0.33 (29%) in optB88-vdW and 0.29 (25%) in RPBE. In rev-vdW-DF2, all of them were too strong. RPBE's error is mostly that of NH₃ and two alkanes, which it binds too weakly or not at all. In rev-vdW-DF2, 7 differences between them of over 0.2 eV (0.61 on average) were 25% off, and 100% had the right sign. So rev-vdW-DF2 missed our pass mark (0.2 eV and 25%, with differences under 50% off and 85% right in sign). Trends between faces are barely tested. No measured case had a halogen, a precursor or a large ligand, or was on Mo or a compound.", "In all 26 whole reactions that were checked against tabulated enthalpies (of metal halides, carbonyls and RuO₄), all four methods put the way from the gaseous precursor to the film too far uphill, by a mean 1.6 to 1.9 eV a molecule (47% to 57% of the mean size). Their spread doesn't show this error, and how it's shared among the steps is unknown.", "A random 75 early fragments were searched again, about three times as hard and from another seed. In rev-vdW-DF2 that found a state over 0.1 eV lower (3% of a mean formation energy) in 6 of them, by at most 0.8 eV. The larger ones among them had had about 50 to 65 starts on PET-MAD, where later ones have 112."], "first_starts_that_became_something_else_on_PET-MAD": {"Mo((CH3)3CN)(N(CH3)2)* + N(CH3)2*": 11, "Mo(N(CH3)2)* + (CH3)3CN* + N(CH3)2*": 1, "Mo((CH3)3CN)* + 2 N(CH3)2*": 1}, "formation_energy_eV": {"reaction": "Mo(solid) + 8 CH4(g) + 3 NH3(g) → Mo((CH3)3CN)(N(CH3)2)2* + 10 H2(g)", "rev-vdW-DF2": 3.91, "r²SCAN+rVV10": 4.54, "optB88-vdW": 3.62, "RPBE": 7.58, "range": "3.96 eV, 81% of their mean size (0.92 eV without RPBE)", "signs": "agree"}, "in_rev-vdW-DF2": {"bonded": "Mo to 2 Mo and 5 Si; N to 1 Si (×2)", "bonds_to_the_slab_Å": {"Mo1–Si(s)": [2.5, 2.85, 2.86, 2.89, 2.93], "Mo1–Mo(s)": [3.3, 3.31], "N20–Si(s)": [1.83], "N29–Si(s)": [1.83]}, "own_bonds_Å": {"C2–C6": 1.54, "C6–C7": 1.54, "C6–C11": 1.54, "Mo1–N15": 1.76, "C6–N15": 1.45, "Mo1–N20": 2.36, "C16–N20": 1.48, "N20–C21": 1.47, "Mo1–N29": 2.36, "C25–N29": 1.48, "N29–C30": 1.47}, "bader_charge_e": -0.71, "bader_charges_e": {"Mo1": 1.18, "C2": 0.02, "C6": 0.38, "C7": 0.03, "C11": 0.02, "N15": -0.99, "C16": 0.29, "N20": -1.35, "C21": 0.31, "C25": 0.29, "N29": -1.35, "C30": 0.31}, "work_function_eV": {"clean": 4.59, "with_it": 3.5}, "d_band_centre_of_the_bonded_atoms_when_clean_eV": -0.28, "largest_move_of_a_slab_atom_Å": 0.25, "poses_and_their_eV_above_it_on_the_structures_mesh": [["Mo to 2 Mo and 5 Si; N to 1 Si (×2)", 0.0], ["Mo to 2 Mo and 5 Si; N to 1 Si (×3)", 0.38], ["Mo to 2 Mo and 5 Si; N to 1 Si (×3)", 0.43]], "structure_Å": "Mo1 0.00 0.00 1.09; C2 -2.92 -1.06 3.60; H3 -3.37 -1.42 2.67; H4 -3.41 -1.57 4.44; H5 -3.10 0.02 3.69; C6 -1.41 -1.38 3.62; C7 -0.78 -0.86 4.92; H8 0.30 -1.10 4.96; H9 -1.27 -1.33 5.79; H10 -0.89 0.23 5.01; C11 -1.22 -2.90 3.50; H12 -1.72 -3.40 4.35; H13 -1.68 -3.27 2.57; H14 -0.16 -3.18 3.50; N15 -0.77 -0.74 2.49; C16 -1.78 2.24 2.57; H17 -1.65 1.79 3.57; H18 -2.09 3.29 2.69; H19 -2.56 1.70 2.02; N20 -0.50 2.18 1.83; C21 0.52 2.91 2.60; H22 1.46 2.98 2.02; H23 0.71 2.40 3.56; H24 0.18 3.94 2.80; C25 2.22 -1.82 2.55; H26 1.77 -1.70 3.55; H27 1.66 -2.58 1.99; H28 3.27 -2.16 2.67; N29 2.18 -0.53 1.82; C30 2.93 0.47 2.60; H31 3.95 0.11 2.81; H32 3.01 1.41 2.03; H33 2.41 0.66 3.56; Si(s) 0.16 0.17 -1.75; Mo(s) 0.95 -2.24 -1.15; Mo(s) -2.24 0.95 -1.15; Si(s) -1.39 -1.45 -0.41; Si(s) 1.74 1.74 -0.49; Si(s) 2.59 -0.75 0.06; Si(s) -0.72 2.57 0.06"}, "run_times": ["a search for a fragment's poses with the learned potential PET-MAD (145 atoms): 1,657 s on 16 vCPUs (AMD EPYC).", "relaxations with a learned potential, and not DFT (145 atoms): 30 s on one shared H100.", "rev-vdW-DF2 relaxation of a slab, 4 runs (112 to 145 atoms): 64 to 485 s each on 16 vCPUs (AMD EPYC).", "rev-vdW-DF2 single point on a slab, with a search for lower electronic states, 3 runs (112 to 145 atoms): 41 to 309 s each on 16 vCPUs (AMD EPYC).", "r²SCAN+rVV10 single point on a slab, with a search for lower electronic states, 2 runs (112 to 145 atoms): 119 to 120 s each on 16 vCPUs (AMD EPYC).", "optB88-vdW single point on a slab, with a search for lower electronic states, 2 runs (112 to 145 atoms): 39 to 40 s each on 16 vCPUs (AMD EPYC).", "RPBE single point on a slab, with a search for lower electronic states, 2 runs (112 to 145 atoms): 36 to 39 s each on 16 vCPUs (AMD EPYC).", "rev-vdW-DF2 force constants of an adsorbate by finite differences in the DFT code, 6 runs (145 atoms): 574 to 1,396 s each on 16 vCPUs (AMD EPYC, Intel Xeon)."]}